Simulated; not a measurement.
{"formula": "Ca2Ni12Ge7", "space_group": "P-6", "property": "Bader charges", "method": {"name": "r²SCAN, with Bader's analysis of the density", "program": "our DFT code", "known_error": "In our tests on over 100 crystals, our DFT code's and VASP's mean charges of an element differed by 0.01 e in the median, and by about 0.3 e at most, in perchlorates, where our DFT code's match a calculation with all the electrons."}, "notes": ["Sites are numbered by element in the order of the structure's list, and are given only where an element's atoms differ by 0.05 e or more.", "A Bader charge is not an oxidation state: in a salt it's usually smaller, and in an alloy it also counts how the atoms share the space.", "Our own script averages the atoms' charges, and gives any maximum of the density on a bond between two like atoms of a non-metal or metalloid to those atoms.", "Electrons between the atoms, as in an electride, count as an atom's unless the density has a maximum there."], "structure": {"cell": {"a": 9.36, "c": 3.747}, "sites": [["Ca", "1a", 0, 0, 0], ["Ca", "1d", "1/3", "2/3", 0.5], ["Ni", "3j", 0.1133, 0.3834, 0], ["Ni", "3j", 0.3863, 0.2024, 0], ["Ni", "3k", 0.0377, 0.7535, 0.5], ["Ni", "3k", 0.555, 0.1297, 0.5], ["Ge", "1e", "2/3", "1/3", 0], ["Ge", "3j", 0.0607, 0.6053, 0], ["Ge", "3k", 0.2628, 0.0327, 0.5]], "relaxed_in": "r²SCAN", "starting_structure": "a calculated one from the Alexandria database"}, "values": {"mean_charges_e": {"Ca": 1.37, "Ni": -0.15, "Ge": -0.13}, "charges_of_unlike_sites_e": {"Ni1": -0.26, "Ni2": -0.17, "Ni3": -0.22, "Ni4": 0.06, "Ge1": 0.07, "Ge2": -0.17, "Ge3": -0.16}, "mean_basin_volumes_Å3": {"Ca": 12.3, "Ni": 12.6, "Ge": 15.4}}, "ground_state": {"method": "r²SCAN", "program": "our DFT code", "energy_above_hull_meV_per_atom": 12, "magnetic_order": "none"}, "run_times": {"this_property": ["Our DFT code, r²SCAN single point with Bader charges (21 atoms, 351 k-points): 61 s on 16 vCPUs (Intel Xeon)."]}}